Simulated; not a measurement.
{"formula": "Ti3WCu2", "space_group": "P4/mmm", "property": "magnetic moments under pressure", "method": {"name": "r²SCAN, from cells of slightly less and more volume with the shape and atoms relaxed, at 0 K", "program": "dft", "known_error": "In our tests of r²SCAN on three strongly magnetic metals, the net moment's fall with pressure was within 12% of the measured one in two of them, but three times too small in YFe₂, and in 29 crystals whose d ln m/d ln V was 1 or more, another meta-GGA found no magnetic order in half, and typically differed by a factor of two in the rest."}, "notes": ["The values leave out spin–orbit coupling.", "The remaining notes are on the crystal's structure and ground state.", "r²SCAN can give a metal moments that are too large, or that the real one lacks, and can choose the wrong order."], "structure": {"cell": {"a": 3.132, "c": 9.165}, "sites": [["Ti", "1a", 0, 0, 0], ["Ti", "2g", 0, 0, 0.3335], ["W", "1d", 0.5, 0.5, 0.5], ["Cu", "2h", 0.5, 0.5, 0.1687]], "relaxed_in": "r²SCAN", "starting_structure": "a calculated one from the Alexandria database"}, "values": {"log_moment_slope_with_log_volume": 0.69, "hydrostatic_bulk_modulus_GPa": 146}, "ground_state": {"method": "r²SCAN", "program": "dft", "energy_above_hull_meV_per_atom": 71, "magnetic_order": "antiferromagnetic"}, "notes_on_the_results": {"notes": ["With 2% less and more volume (steps of 0.02 in ln V), and the shape and atoms relaxed, in the same magnetic order, the pressure changes by +3.06 and −2.80 GPa, which is a bulk modulus of 146 GPa. Each 1% of volume changes a by 0.24% and c by 0.51%.", "The integral of the spin density's size, which is 0.27 μB per atom, changes by −1.32% when squeezed and by +1.45% when stretched, so d ln m/d ln V is 0.69."]}, "run_times": {"this_property": ["r²SCAN relaxation in a fixed cell, 5 runs (12 atoms, 484 k-points, spin-polarised): from 16 s to 33 s (both of those: 3 steps) on 16 vCPUs, summing to 2.2 min."]}}